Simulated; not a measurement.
{"material": "amorphous Si₇₈C₁₃N₉ at 2.483 g/cm³", "nominal_atomic_percent": {"C": 13.0, "N": 9.0, "Si": 78.0}, "how_its_cells_were_made": "Learned potentials (NEPs) cooled 6 melts of about 100 atoms (starting temperature 3200 to 3700 K) at 7.1 to 30 K/ps, at the stated density. Of several coolings of each, the amorphous one of lowest energy was annealed by the learned potential PET-MAD. The amorphous ones were 6 from the NEP fitted to PBEsol. VASP, in r²SCAN+rVV10 without spin, then relaxed each glass's atoms at 0 K. Springs hindered gas molecules from forming while it was hot. The density is an input. So fast a quench leaves far more dangling bonds than a real film has, and the composition may really crystallise or unmix.", "cells": 6, "density": {"method": "It's an input.", "g_per_cm3": 2.48}, "pressure": {"method": "The static pressure at that density, in r²SCAN+rVV10 by our DFT code.", "known_error": "It was within 1.5 GPa of VASP's in 19 films. It depends on the quench, and isn't a prediction of a deposited film's stress.", "gpa": -2.4}, "thermal_conductivity": {"method": "Calculated by the harmonic theory of Allen and Feldman, in r²SCAN+rVV10 without spin, by our plane-wave PAW DFT code. That relaxed each cell's atoms again at its volume, to 0.003 eV/Å, and found its force constants by perturbation theory, at 500 eV and the k-point (¼, ¼, ¼). They were interpolated to 4×4×4 wavevectors. The long-ranged forces of the Born charges are left out in every cell, where the filled and empty levels at that k-point, which may be a defect's, lie within 0.5 eV, and the levels there are smeared by 0.05 eV. A mode's diffusivity sums its couplings to the others by the heat flux, and we gave that sum's delta function a Gaussian's standard deviation of 1.2 to 1.3 meV, which is four spacings of the lower half of the modes. The modes have Bose–Einstein statistics, and the structure is frozen at every temperature. Anharmonicity, the long free paths of sound waves, any electrons' heat and a film's interfaces are left out.", "known_error": "It failed its check, and can read far too low. For 17 films of silicon nitride, silicon and carbon at room temperature, it gave a median 0.7 of the measured value, and 0.4 to 1.0 for eight in ten. It told them apart no better than one constant does. Hydrogenated silicon came out at a third of the measured value, and a bulk diamond-like carbon at under a tenth. Three carbon films read 0.8 to 1.5 at room temperature, and 0.4 to 0.9 at 100 K.", "numerical_tests": "In tests on ten networks' cells, more k-points moved the value at 300 K by 1% or less, and the Born charges' forces by up to 3%. Twice the atoms raised silicon's by 11%. VASP's force constants, with our own sum, agreed within about 1% in one cell.", "cautions": ["Some of these results are doubtful; see the notes after them."], "at_300_k_w_per_m_k": 0.771, "its_standard_error_over_the_cells": 0.01, "by_cell_at_300_k_w_per_m_k": {"1": 0.781, "2": 0.785, "3": 0.798, "4": 0.771, "5": 0.789, "6": 0.7}, "thermal_diffusivity_at_300_k_mm2_per_s": 0.424, "by_temperature_w_per_m_k": {"100 K": 0.417, "150 K": 0.578, "200 K": 0.674, "250 K": 0.733, "300 K": 0.771, "400 K": 0.813, "500 K": 0.835, "600 K": 0.848}, "notes_on_the_results": {"cautions": ["In cells 1 and 5, halving or doubling the Gaussian changes the value at 300 K by 10%.", "In every cell, halving or doubling the Gaussian changes the value at 100 K by 13 to 19%."]}}, "minimum_thermal_conductivity": {"method": "Cahill and Pohl's formula, for comparison, with the speeds of sound from Voigt's averages of VASP's r²SCAN+rVV10 elastic constants. For those a learned potential proposed how the ions follow a strain.", "known_error": "For 17 films, the value at 300 K was a median 0.75 of the measured one, and 0.55 to 1.5 for eight in ten. It told them apart no better than one constant does.", "longitudinal_and_transverse_speeds_km_per_s": [8.2, 4.93], "at_300_k_w_per_m_k": 1.2, "at_high_temperature_w_per_m_k": 1.5}, "thermodynamics": {"method": "Our harmonic sums over the same r²SCAN+rVV10 modes of our DFT code, at constant volume.", "known_error": "They weren't checked against measurements. They leave out anharmonicity, expansion, the glass transition and the configurational entropy.", "heat_capacity_j_per_g_k": {"100 K": 0.253, "150 K": 0.424, "200 K": 0.559, "250 K": 0.659, "300 K": 0.733, "400 K": 0.829, "500 K": 0.884, "600 K": 0.918}, "vibrational_entropy_at_300_k_j_per_k_and_mole_of_atoms": 16.6, "zero_point_energy_mev_per_atom": 75.2}, "vibrations": {"method": "Our sums over the same harmonic r²SCAN+rVV10 modes and Allen–Feldman diffusivities of our DFT code, with the cells pooled. A participation ratio is 1 where all atoms share a mode's energy equally.", "known_error": "They weren't checked against measurements. In four cells of various glasses, VASP's wavenumbers agreed within about 5 cm⁻¹ (root mean square). So small a cell describes the lowest band poorly, and overstates a localised mode's participation ratio.", "columns": ["per cent of the modes", "their mean diffusivity in mm²/s", "per cent of the conductivity at 300 K", "their mean participation ratio at Γ"], "by_wavenumber_per_cm": {"0 to 100": [2.4, 2.043, 15.8, 0.2], "100 to 200": [18.4, 0.6, 34.4, 0.43], "200 to 300": [15.9, 0.529, 24.3, 0.47], "300 to 400": [17.8, 0.357, 16.5, 0.44], "400 to 500": [18.9, 0.169, 7.2, 0.33], "500 to 600": [7.9, 0.075, 1.2, 0.17], "600 to 700": [5.1, 0.027, 0.2, 0.07], "700 to 800": [6.6, 0.032, 0.3, 0.08], "800 to 900": [5.1, 0.027, 0.1, 0.07], "900 to 1000": [1.8, 0.019, 0.0, 0.04], "1000 to 1100": [0.2, 0.0, 0.0, 0.02], "1100 to 1200": [0.1, 0.0, 0.0, 0.02]}}, "run_times": ["r²SCAN+rVV10 relaxation, perturbation theory and Allen–Feldman sums in our DFT code, 6 runs (97 to 103 atoms): 482 to 673 s each on 16 vCPUs (AMD EPYC)."]}